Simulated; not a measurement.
{"formula": "SrEuCl2F2", "space_group": "P4mm", "property": "Bader charges", "method": {"name": "r²SCAN, with Bader's analysis of the density", "program": "our DFT code", "known_error": "In our tests on over 100 crystals, our DFT code's and VASP's mean charges of an element differed by 0.01 e in the median, and by about 0.3 e at most, in perchlorates, where our DFT code's match a calculation with all the electrons."}, "notes": ["A Bader charge is not an oxidation state: in a salt it's usually smaller, and in an alloy it also counts how the atoms share the space.", "Our own script averages the atoms' charges, and gives any maximum of the density on a bond between two like atoms of a non-metal or metalloid to those atoms.", "The remaining notes are on the crystal's structure and ground state.", "r²SCAN can make the volume of a compound of divalent Eu 5% too small.", "r²SCAN puts europium's filled 4f states too high, so the real gap may be much wider than r²SCAN's.", "r²SCAN can choose the wrong magnetic order, or give one to a crystal that really has none."], "caution": "The crystal's structure or ground state is in some doubt; see the notes after the results.", "values": {"mean_charges_e": {"Sr": 1.68, "Eu": 1.65, "Cl": -0.82, "F": -0.85}, "mean_basin_volumes_Å3": {"Sr": 16.8, "Eu": 18.4, "Cl": 28.1, "F": 13.1}}, "structure": {"cell": {"a": 4.106, "c": 6.98}, "sites": [["Sr", "1a", 0, 0, 0], ["Eu", "1b", 0.5, 0.5, 0.4053], ["Cl", "1a", 0, 0, 0.5536], ["Cl", "1b", 0.5, 0.5, 0.8445], ["F", "2c", 0.5, 0, 0.2008]], "relaxed_in": "r²SCAN", "starting_structure": "a calculated one from the Open Quantum Materials Database"}, "ground_state": {"method": "r²SCAN", "program": "our DFT code", "energy_above_hull_meV_per_atom": 0, "magnetic_order": "ferromagnetic", "kind_of_order_is_decided_in_this_method": false}, "notes_on_the_results": {"notes": ["The remaining notes are on the crystal's structure and ground state.", "The magnetic order is undecided, since the lowest states are too close to rank with confidence.", "The gap depends on the order: in r²SCAN and on the same k-points, another state, with opposed spins and no net moment, has a gap that is 0.07 eV wider."]}, "run_times": {"this_property": ["Our DFT code, r²SCAN single point with Bader charges (6 atoms, 392 k-points, spin-polarised): 32 s on 4 vCPUs (AMD EPYC)."]}}